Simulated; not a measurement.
{"material": "GaN with Mg on 16.7% of the cation sites and Ti on 16.7% of the cation sites, as a (0001) film at +2% biaxial strain", "wanted": "its permittivity, stiffness and piezoelectric constants", "series": ["GaN with n Mg on cation sites and n Ti on cation sites, in a cell of 48 formula units, as a film at +2% strain: the number n changes", "GaN with 8 Mg on cation sites and 8 Ti on cation sites, in a cell of 48 formula units, as a film: the strain changes", "GaN with 8 X on cation sites and 8 Ti on cation sites, in a cell of 48 formula units, as a film at +2% strain: the element X changes", "GaN with 8 Mg on cation sites and 8 X on cation sites, in a cell of 48 formula units, as a film at +2% strain: the element X changes"], "method": "Plane-wave PAW DFT in our DFT code, at 0 K, in a neutral periodic cell of 48 formula units, Ga32Mg8Ti8N48, with a smooth cutoff centred at 570 eV (510 in HSE06). Structures were searched with the learned potential PET-MAD, and relaxed on the forces of r²SCAN+rVV10. The cations are in one fixed quasi-random arrangement. The film is a bulk cell with no surfaces, whose plane is held at this strain from the same composition's stress-free wurtzite phase (positive is tensile). Its height is free. Values in r²SCAN, PBEsol and LDA are each relaxed again in that functional, on its own lattice. Gaps are between the last filled and the first empty level on four k-points that include Γ, after a search for lower electronic states, and HSE06's are on the r²SCAN+rVV10 structures. Optical permittivities and Born charges are by perturbation theory, on k-points that our DFT code refines. The ions' harmonic response, the stiffness and the Berry phases are by finite differences on a shifted 2×2×2 k-mesh.", "definitions": "Permittivities are relative and at fixed strain, stiffnesses are at fixed field, and piezoelectric constants are the proper ones. All are those of one domain, with no part from moving walls, hopping defects or a change of phase. Axis 3 is c, from a cation to the anion that it bonds along c, and the tensors are averaged about it. d33f = e33/C33 and e31f = e31 − e33·C13/C33 are a clamped film's, kt² = e33²/(e33² + ε₀·ε33·C33), and the sound speed is the longitudinal one at open circuit. Stiffnesses are the slopes of the stress in the strained state, and C13 is that of σ3. The effective polar frequency is that at which one vibration with all the Born charges' strength would give the ions' part of the permittivity. The shifts are means along axis 3, for a field or a strain along it, and linearity is tested only there. Coordinations are Hoppe's effective ones.", "known_errors": ["Mean errors of r²SCAN+rVV10 against measurements at room temperature, with marks that were set beforehand: undoped wurtzites' stiffness, 5% on 15 values (mark 10%); undoped wurtzites' piezoelectric constants, 17% on 6 values (mark 20%); undoped wurtzites' static permittivity, 8% on 5 values (mark 15%); d33 in wurtzite alloys other than AlScN, 57% on 4 values (mark 30%), which misses; their gain in d33, 37% on 6 changes with doping (mark 50%); wurtzites' optical permittivity, 12% on 11 values (mark 10%) and 37% on 5 changes with doping (mark 50%), which misses.", "For GaN alone, the sizes were off by these amounts: static permittivity +0 to +1% (2 values); stiffness −2 to +5% (5 values); optical permittivity +1% (1 value).", "Most alloys' measured values are films' or resonators', and laboratories differ by up to about half, so that error may not all be the method's. Strained films, GaN's piezoelectric constants and hosts other than AlN, GaN and ZnO weren't checked against measurements.", "Against denser k-meshes, in three alloys, the semilocal permittivities, stiffnesses and e33 moved by 0.2% at most, and the shears' e by under 2%.", "In 8 polar cells VASP, along our DFT code's patterns of shifts, differed on average by 12.6% in the ions' part of ε33, 1.2% in e33 and 0.3% in C33.", "In 12 nitride alloys, the standard deviation between two or three quasi-random arrangements was 0 to 8% in e33, 1 to 12% in d33f and 0 to 5% in ε33."], "phases": {"wurtzite": {"static_permittivity_33": {"r²SCAN+rVV10": 13.26, "r²SCAN": 13.32, "PBEsol": 14.29, "LDA": 13.86}, "static_permittivity_11": {"r²SCAN+rVV10": 11.35, "r²SCAN": 11.46, "PBEsol": 12.12, "LDA": 11.71}, "optical_permittivity_33": {"r²SCAN+rVV10": 6.09, "r²SCAN": 6.06, "PBEsol": 6.7, "LDA": 6.58}, "optical_permittivity_11": {"r²SCAN+rVV10": 5.9, "r²SCAN": 5.88, "PBEsol": 6.44, "LDA": 6.33}, "e33_C_per_m2": {"r²SCAN+rVV10": 1.64, "r²SCAN": 1.54, "PBEsol": 1.63, "LDA": 1.73}, "e31_C_per_m2": {"r²SCAN+rVV10": -0.27, "r²SCAN": -0.23, "PBEsol": -0.28, "LDA": -0.32}, "e15_C_per_m2": {"r²SCAN+rVV10": -0.13, "r²SCAN": -0.1, "PBEsol": -0.13, "LDA": -0.16}, "d33f_pm_per_V": {"r²SCAN+rVV10": 6.67, "r²SCAN": 6.26, "PBEsol": 7.06, "LDA": 7.15}, "e31f_C_per_m2": {"r²SCAN+rVV10": -0.97, "r²SCAN": -0.86, "PBEsol": -0.98, "LDA": -1.09}, "thickness_coupling_kt2_percent": {"r²SCAN+rVV10": 8.5, "r²SCAN": 7.6, "PBEsol": 8.3, "LDA": 9.2}, "C33_GPa": {"r²SCAN+rVV10": 245, "r²SCAN": 246, "PBEsol": 230, "LDA": 243}, "C11_GPa": {"r²SCAN+rVV10": 279, "r²SCAN": 276, "PBEsol": 263, "LDA": 280}, "C12_GPa": {"r²SCAN+rVV10": 112, "r²SCAN": 107, "PBEsol": 106, "LDA": 115}, "C13_GPa": {"r²SCAN+rVV10": 104, "r²SCAN": 100, "PBEsol": 99, "LDA": 108}, "C44_GPa": {"r²SCAN+rVV10": 87, "r²SCAN": 87, "PBEsol": 80, "LDA": 84}, "sound_speed_along_c_km_per_s": {"r²SCAN+rVV10": 7.3, "r²SCAN": 7.29, "PBEsol": 7.08, "LDA": 7.2}, "gap_eV": {"r²SCAN+rVV10": 1.92, "r²SCAN": 1.93, "PBEsol": 1.64, "LDA": 1.6, "HSE06": 2.82}, "lattice_constants_A": {"r²SCAN+rVV10": [3.293, 5.095], "r²SCAN": [3.3, 5.109], "PBEsol": [3.297, 5.101], "LDA": [3.267, 5.052]}, "what_explains_them_in_r²SCAN+rVV10": {"c_over_a": 1.547, "mean_u": 0.3876, "least_and_most_buckling_of_a_column_A": [0.47, 0.63], "volume_per_cation_site_A3": 23.93, "density_g_per_cm3": 5.032, "by_element": {"Ga": {"coordination": 3.9, "bond_A": 1.964, "bader_charge_e": 1.65, "born_charge_11_33_e": [2.75, 2.86], "shift_against_N_pm_per_MV_per_cm": 0.31, "shift_against_N_pm_per_percent_of_strain": 1.04}, "Mg": {"coordination": 3.9, "bond_A": 2.077, "bader_charge_e": 1.7, "born_charge_11_33_e": [1.91, 2.12], "shift_against_N_pm_per_MV_per_cm": 0.35, "shift_against_N_pm_per_percent_of_strain": 1.61}, "Ti": {"coordination": 3.9, "bond_A": 1.937, "bader_charge_e": 2.04, "born_charge_11_33_e": [3.49, 3.9], "shift_against_N_pm_per_MV_per_cm": 0.33, "shift_against_N_pm_per_percent_of_strain": 1.7}, "N": {"coordination": 3.9, "bond_A": 1.973, "bader_charge_e": -1.72, "born_charge_11_33_e": [-2.74, -2.91]}}, "mean_stress_in_the_plane_GPa": 6.5, "effective_polar_frequency_11_33_per_cm": [517, 478], "ions'_part_of_the_permittivity_33": {"linear": 7.18, "between fields of ±1 MV/cm": 7.18}, "with_the_ions_clamped": {"e33_C_per_m2": -0.79, "C33_GPa": 370}, "ions'_part_of_e33_C_per_m2": {"linear": 2.43, "between strains of ±0.5%": 2.43}}}}, "changes": {"from": "GaN with Mg on 16.7% of the cation sites and Ti on 16.7% of the cation sites, as a (0001) film at 0% biaxial strain", "the wurtzite phase's static permittivity along c": {"r²SCAN+rVV10": 0.78, "r²SCAN": 0.74, "PBEsol": 0.88, "LDA": 0.88, "methods_agree_on_the_sign": "yes"}, "the wurtzite phase's e33, in C/m²": {"r²SCAN+rVV10": 0.49, "r²SCAN": 0.47, "PBEsol": 0.49, "LDA": 0.5, "methods_agree_on_the_sign": "yes"}, "the wurtzite phase's d33 with its plane clamped, in pm/V": {"r²SCAN+rVV10": 2.71, "r²SCAN": 2.55, "PBEsol": 2.89, "LDA": 2.91, "methods_agree_on_the_sign": "yes"}, "the wurtzite phase's thickness coupling kt², in %": {"r²SCAN+rVV10": 4.5, "r²SCAN": 4.1, "PBEsol": 4.4, "LDA": 4.9, "methods_agree_on_the_sign": "yes"}, "the wurtzite phase's C33, in GPa": {"r²SCAN+rVV10": -46, "r²SCAN": -44, "PBEsol": -44, "LDA": -47, "methods_agree_on_the_sign": "yes"}}, "r²SCAN+rVV10_structure_of_the_wurtzite_phase": {"cell_A": [[9.88, 0.0, 0.0], [0.0, 11.409, 0.0], [0.0, 0.0, 10.189]], "fractional_positions": {"Ga": "0.9958 0.0000 0.9994; 0.1686 0.2453 0.0034; 0.0044 0.1633 0.2517; 0.9966 0.0012 0.5039; 0.1671 0.2495 0.5043; 0.0007 0.1684 0.7507; 0.1647 0.4137 0.7475; 0.9931 0.6692 0.2525; 0.1658 0.9234 0.2514; 0.0004 0.4979 0.5051; 0.9956 0.6672 0.7455; 0.1670 0.9201 0.7494; 0.3301 0.1644 0.2539; 0.5011 0.4114 0.2549; 0.5009 0.2455 0.5077; 0.3349 0.5010 0.0023; 0.5037 0.7510 0.9939; 0.5025 0.9245 0.2534; 0.5093 0.7565 0.5039; 0.4994 0.9138 0.7536; 0.8345 0.2459 0.9984; 0.6654 0.1626 0.2523; 0.6671 0.9992 0.5040; 0.8335 0.2447 0.5026; 0.6658 0.1667 0.7491; 0.8314 0.4150 0.7479; 0.6621 0.4992 0.9964; 0.8304 0.9217 0.2526; 0.6694 0.4996 0.5041; 0.8323 0.7545 0.5041; 0.6684 0.6666 0.7519; 0.8350 0.9213 0.7553", "Mg": "0.1677 0.4126 0.2468; 0.3364 0.9984 0.9947; 0.3356 0.0002 0.5009; 0.3349 0.1639 0.7464; 0.5020 0.4157 0.7442; 0.3345 0.6696 0.7472; 0.6673 0.9995 0.9952; 0.8298 0.7547 0.9942", "Ti": "0.9993 0.4994 0.9947; 0.1640 0.7508 0.9990; 0.1621 0.7521 0.4978; 0.4987 0.2524 0.9968; 0.3366 0.6678 0.2423; 0.3300 0.4980 0.4987; 0.8341 0.4134 0.2466; 0.6696 0.6669 0.2471", "N": "0.9985 0.9991 0.1933; 0.1652 0.2415 0.1920; 0.9998 0.1662 0.4426; 0.1655 0.4203 0.4486; 0.0010 0.0033 0.6931; 0.1576 0.2538 0.6932; 0.0015 0.1683 0.9435; 0.1660 0.4187 0.9482; 0.9895 0.5048 0.1854; 0.1634 0.7484 0.1945; 0.9970 0.6645 0.4442; 0.1529 0.9089 0.4420; 0.9976 0.5003 0.6966; 0.1546 0.7529 0.6825; 0.0077 0.6594 0.9407; 0.1567 0.9072 0.9444; 0.3330 0.9980 0.2026; 0.5009 0.2499 0.1926; 0.3329 0.1770 0.4433; 0.5027 0.4184 0.4462; 0.3327 0.9887 0.7009; 0.5093 0.2461 0.6921; 0.3379 0.1781 0.9511; 0.4965 0.4186 0.9522; 0.3444 0.5064 0.1989; 0.5035 0.7486 0.1971; 0.3332 0.6688 0.4360; 0.5106 0.9128 0.4412; 0.3223 0.4976 0.6798; 0.5109 0.7488 0.6892; 0.3282 0.6679 0.9582; 0.5025 0.9061 0.9415; 0.6677 0.0017 0.1978; 0.8345 0.2507 0.1940; 0.6685 0.1667 0.4424; 0.8360 0.4151 0.4359; 0.6691 0.0003 0.6948; 0.8346 0.2508 0.6931; 0.6663 0.1787 0.9426; 0.8337 0.4170 0.9461; 0.6693 0.4971 0.1962; 0.8292 0.7507 0.2018; 0.6711 0.6647 0.4358; 0.8342 0.9172 0.4450; 0.6779 0.5048 0.6905; 0.8338 0.7520 0.6950; 0.6603 0.6590 0.9448; 0.8417 0.9221 0.9401"}}, "run_times": ["one phase's search with PET-MAD, and its r²SCAN+rVV10 relaxations in our DFT code, 2 runs (96 atoms): 184 to 188 s each on 8 vCPUs (AMD EPYC).", "one phase's r²SCAN+rVV10 relaxations in our DFT code as a clamped film, with starts and steps from PET-MAD (96 atoms): 127 s on 8 vCPUs (Intel Xeon).", "r²SCAN+rVV10 relaxations and responses to fields and strains, for 1 phase, in our DFT code (96 atoms): 2,900 s on 16 vCPUs (AMD EPYC).", "the phases relaxed again in r²SCAN, in our DFT code, with steps from PET-MAD (96 atoms): 143 s on 8 vCPUs (AMD EPYC).", "r²SCAN relaxations and responses to fields and strains, for 1 phase, in our DFT code (96 atoms): 2,144 s on 16 vCPUs (AMD EPYC).", "the phases relaxed again in PBEsol, in our DFT code, with steps from PET-MAD (96 atoms): 229 s on 8 vCPUs (Intel Xeon).", "PBEsol relaxations and responses to fields and strains, for 1 phase, in our DFT code (96 atoms): 1,053 s on 16 vCPUs (AMD EPYC).", "the phases relaxed again in LDA, in our DFT code, with steps from PET-MAD (96 atoms): 111 s on 8 vCPUs (Intel Xeon).", "LDA relaxations and responses to fields and strains, for 1 phase, in our DFT code (96 atoms): 1,892 s on 16 vCPUs (Intel Xeon).", "HSE06 single points in our DFT code, with a search for lower electronic states (96 atoms): 24 s on one H100."]}